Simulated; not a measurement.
{"property": "core-level binding energies and their shifts (XPS)", "surface": "bare C54-TiSi₂(001)", "species": "TaCl5 (tantalum pentachloride), adsorbed whole. Its Ta is bonded to 2 Si and 2 Ti of the surface; 4 of its Cl are each bonded to 1 Ti of the surface.", "structure_from": "r²SCAN+rVV10 in our DFT code relaxed it, after a search with a learned potential. It's the lowest structure found in which the adsorbate stays whole, but the search also met a lower product of a reaction. In that functional it lies at -5.10 eV from the clean slab and the free adsorbate.", "series": ["Core levels after adsorption of compounds of Ta on bare C54-TiSi₂(001), changing the ligands", "Core levels after adsorption of the compounds MCl5 on bare C54-TiSi₂(001), changing the central atom M", "Core levels after adsorption of TaCl5 on bare silicides and aluminides, changing the compound"], "slab": "The slab was cut from the bulk crystal, with 4 atomic layers. The lowest 2 are held at the bulk's places. Here its cell has 32 Ti, 64 Si, Ta and 5 Cl in all, on 1.57 nm², which makes 0.64 of the added species per nm². This four-layer slab takes a slight (2×1) distortion, which is calculated and not a measured one. The clean face is metastable, as a rearranged form of a slab of 96 atoms lies about 1.1 eV lower in r²SCAN+rVV10.", "definition": "A binding energy is the energy that takes one electron out of that atom's core shell, with the other electrons relaxed and the nuclei held, as in the main line of an X-ray photoelectron spectrum (XPS). It counts from the Fermi level. For a shift from a gas, the clean face's work function is added. A shift is this line less the other, so that a positive one is a higher binding energy. Its initial-state part is the change in the depth of the shell's Kohn–Sham level without a hole, and its final-state part is the rest, which is negative where the hole is better screened. Satellites, multiplets and vibrations are left out.", "method": "Plane-wave PAW DFT in VASP 6.6.1, in r²SCAN, RPBE and PBEsol, all on that one structure, with a cutoff of 450 eV, real-space projectors, Gaussian smearing of 0.15 eV, a Γ-centred 3×3 mesh, and the Coulomb kernel cut off across the vacuum. The PAW files are Ti_sv, Si_GW, Ta_pv and Cl_GW. Each energy is the difference of two self-consistent total energies, with and without the hole (ΔSCF). The hole is spherical and has no spin, and the rest of the core is frozen. The runs have no spin. The electron goes to the Fermi level. Our own classical correction, for a charge and its mirror image with the calculated dipole, takes out the repulsion of the hole's periodic images. Charges are Bader's, from critic2, and count the hole's own. They're only a rough guide to a shift, since a hole makes its atom's basin swell, and the border between two atoms of one element moves easily. So a species' gain of Bader electrons overstates what the hole draws from the slab, most of all where its atom is bonded to the surface. A bond here is a distance within about 0.4 Å of the sum of two covalent radii.", "scale": "The calculation gives only differences, so each functional is made to match one measured line of each element, which no shift depends on: Ta 4f7/2 at 21.6 eV from the Fermi level in tantalum (as given by the X-Ray Data Booklet); Cl 2p3/2 at 207.39 eV in HCl gas (as given by Beach, 1985); Ti 2p3/2 at 453.8 eV from the Fermi level in titanium (as given by the X-Ray Data Booklet); Si 2p3/2 at 107.1 eV in SiH4 gas (our estimate from the 107.3 eV that Ozaki et al., 2016 give for Si 2p, which we take for the doublet's centre).", "known_errors": "Our lab check was on faces of metals, clean and with atoms or small molecules. r²SCAN missed 19 measured shifts of the substrate's own top atoms by 0.07 eV on average, or 20% of their mean size (RPBE by 0.06 eV and PBEsol by 0.06 eV), and by 0.1 at most, and had the right sign in 15 of the 15 of 0.2 eV or more. It missed 34 binding energies by 0.20 eV on average, or 0.05% (RPBE by 0.26 eV and PBEsol by 0.27 eV), and by 0.7 at most. In a change of those from one species or surface to another it missed by 0.29 eV, or 23% of the changes' mean size. That met our own marks. It had no case like this one, with such a species on this sort of substrate, so these values' errors may be larger. A transition metal's own line in a compound is less sure: r²SCAN missed 6 measured shifts of Ti, Cr, Fe and Co between gases by 0.45 eV on average, or 18% (HSE06 by 0.30 eV). The scale of Ta and Ti is set in a metallic crystal, and carries over to other materials less well. On such scales r²SCAN's binding energies of gases were off from measurements by -0.1 to +0.1 eV for Sn, -1.2 to -0.3 eV for Ti, -1.1 to -0.3 eV for Cr, +0.3 to +0.4 eV for Fe and +0.2 to +0.9 eV for Co (at most 0.3%), and no other element was tested. A distance between such a line and another element's has that error too, and shifts between like compounds should be surer. On the molecules by which we chose the PAW files, r²SCAN's shifts differed on average from those of all-electron PySCF, whose whole core relaxes, by 0.19 eV for Ta (6%; 3 molecules; 0.07 eV in the final-state part alone), 0.09 eV for Cl (3%; 7 molecules; 0.03 eV in the final-state part alone), 0.09 eV for Ti (3%; 3 molecules; 0.10 eV in the final-state part alone) and 0.18 eV for Si (7%; 6 molecules; 0.11 eV in the final-state part alone). In tests on Al, Cu or Ru, a line moved by 0.02 eV on average and 0.07 at most with the holes twice as far apart, at the same coverage (6 holes, in PBEsol); by 0.01 eV on average and 0.02 at most with a finer k-mesh (6 holes, in PBEsol); by 0.04 eV on average and 0.14 at most with a cutoff of 600 eV and exact projectors (6 holes, in r²SCAN). At the top of a tall species the holes' distance moved one by 0.11 eV. No thicker slab of a metal was tested. No shift of a surface species from a free molecule was checked against measurements, and such a one also has the error of the face's vacuum level. The lines are for this coverage, and include the field of the species in the other cells. In three PBEsol tests outside metals, a quarter of the coverage moved a line by 0.14 to 0.37 eV, or 14 to 27% of the species' change to the vacuum level. A line also depends on its structure: bonds 0.02 Å shorter moved one molecule's Hf 4f by 0.22 eV.", "substrate": {"about": "Its own lines are of a hole in a supercell of 108 atoms of the bulk crystal, at the slab's calculated lattice. The scales' crystals have lattices of their own, so even a pure metal's line can differ a little from the one that sets its scale.", "binding_energy_eV": {"Ti 2p3/2": {"r²SCAN": 453.35, "RPBE": 453.39, "PBEsol": 453.36}, "Si 2p3/2": {"r²SCAN": 98.97, "RPBE": 99.08, "PBEsol": 99.16}}, "clean_face's_work_function_eV": {"r²SCAN": 3.76, "RPBE": 3.66, "PBEsol": 3.84}, "work_function_with_the_species_in_r²SCAN_eV": 5.05}, "lines": [{"line": "Ta 4f7/2", "atom": "Ta1", "which_is": "Ta in TaCl5, bonded to 5 Cl, and to 2 Si and 2 Ti of the surface", "atoms_like_it_with_itself": 1, "bond_lengths_ang": {"Cl": [2.4, 2.44, 2.44, 2.66, 2.66], "surface Si": [2.55, 2.55], "surface Ti": [3.13, 3.13]}, "height_over_the_clean_face's_outermost_heavy_atom_ang": 2.1, "binding_energy_eV": {"r²SCAN": 23.67, "RPBE": 23.49, "PBEsol": 23.43}, "shifts": [{"from": "free TaCl5's Ta bonded to 5 Cl", "eV": {"r²SCAN": -6.42, "RPBE": -6.15, "PBEsol": -5.98}, "initial-state_part_in_r²SCAN_eV": -3.21, "final-state_part_in_r²SCAN_eV": -3.21}], "in_r²SCAN": {"bader_charge_without_and_with_the_hole_e": [1.71, 1.16], "species'_gain_of_bader_electrons_with_the_hole": 1.34, "correction_for_the_hole's_images_already_included_eV": 0.0}}, {"line": "Cl 2p3/2", "atom": "Cl2", "which_is": "Cl in TaCl5, bonded to Ta, and to Ti of the surface", "atoms_like_it_with_itself": 4, "bond_lengths_ang": {"Ta": [2.66], "surface Ti": [2.65]}, "height_over_the_clean_face's_outermost_heavy_atom_ang": 2.3, "binding_energy_eV": {"r²SCAN": 198.62, "RPBE": 198.63, "PBEsol": 198.7}, "shifts": [{"from": "free TaCl5's Cl bonded to Ta (the mean of 5 such atoms, at 205.97 eV in r²SCAN, which lie from 205.54 to 206.26)", "eV": {"r²SCAN": -3.59, "RPBE": -3.56, "PBEsol": -3.42}, "initial-state_part_in_r²SCAN_eV": -1.25, "final-state_part_in_r²SCAN_eV": -2.34}], "in_r²SCAN": {"bader_charge_without_and_with_the_hole_e": [-0.65, -0.05], "species'_gain_of_bader_electrons_with_the_hole": 0.57, "range_of_the_like_atoms'_initial-state_shifts_from_this_one_eV": [0.0, 0.34], "correction_for_the_hole's_images_already_included_eV": -0.01}}, {"line": "Cl 2p3/2", "atom": "Cl3", "which_is": "Cl in TaCl5, bonded to Ta", "atoms_like_it_with_itself": 1, "bond_lengths_ang": {"Ta": [2.4]}, "height_over_the_clean_face's_outermost_heavy_atom_ang": 4.5, "doubt": "The hole draws much of an electron from the slab, although it lies over 4 Å above the surface. That state may be weak in a spectrum, whose main line would then lie higher.", "binding_energy_eV": {"r²SCAN": 197.37, "RPBE": 197.47, "PBEsol": 197.5}, "shifts": [{"from": "free TaCl5's Cl bonded to Ta (the mean of 5 such atoms, at 205.97 eV in r²SCAN, which lie from 205.54 to 206.26)", "eV": {"r²SCAN": -4.83, "RPBE": -4.73, "PBEsol": -4.62}, "initial-state_part_in_r²SCAN_eV": -3.07, "final-state_part_in_r²SCAN_eV": -1.76}], "in_r²SCAN": {"bader_charge_without_and_with_the_hole_e": [-0.62, 0.02], "species'_gain_of_bader_electrons_with_the_hole": 0.79, "correction_for_the_hole's_images_already_included_eV": -0.1}}, {"line": "Ti 2p3/2", "atom": "Ti4", "which_is": "surface Ti bonded to 8 Si, and to Cl and Ta of the species", "atoms_like_it_with_itself": 2, "bond_lengths_ang": {"Si": "2.57 to 2.84", "species Cl": [2.38], "species Ta": [3.13]}, "height_over_the_clean_face's_outermost_heavy_atom_ang": 0.0, "binding_energy_eV": {"r²SCAN": 453.97, "RPBE": 453.96, "PBEsol": 453.93}, "shifts": [{"from": "the substrate's own line", "eV": {"r²SCAN": 0.62, "RPBE": 0.56, "PBEsol": 0.56}, "initial-state_part_in_r²SCAN_eV": 0.88, "final-state_part_in_r²SCAN_eV": -0.26}], "in_r²SCAN": {"bader_charge_without_and_with_the_hole_e": [1.34, 0.93], "correction_for_the_hole's_images_already_included_eV": 0.0}}, {"line": "Si 2p3/2", "atom": "Si5", "which_is": "surface Si bonded to Si and 4 Ti, and to Ta of the species", "atoms_like_it_with_itself": 2, "bond_lengths_ang": {"Si": [2.45], "Ti": [2.54, 2.6, 2.73, 2.78], "species Ta": [2.55]}, "height_over_the_clean_face's_outermost_heavy_atom_ang": -0.1, "binding_energy_eV": {"r²SCAN": 99.0, "RPBE": 99.09, "PBEsol": 99.17}, "shifts": [{"from": "the substrate's own line", "eV": {"r²SCAN": 0.02, "RPBE": 0.01, "PBEsol": 0.02}, "initial-state_part_in_r²SCAN_eV": 0.01, "final-state_part_in_r²SCAN_eV": 0.01}], "in_r²SCAN": {"bader_charge_without_and_with_the_hole_e": [-0.51, -1.09], "correction_for_the_hole's_images_already_included_eV": 0.0}}, {"line": "Ti 2p3/2", "atom": "Ti6", "which_is": "surface Ti bonded to 8 Si, and to Cl of the species", "atoms_like_it_with_itself": 2, "bond_lengths_ang": {"Si": "2.60 to 2.85", "species Cl": [2.65]}, "height_over_the_clean_face's_outermost_heavy_atom_ang": 0.1, "binding_energy_eV": {"r²SCAN": 454.08, "RPBE": 454.05, "PBEsol": 454.01}, "shifts": [{"from": "the substrate's own line", "eV": {"r²SCAN": 0.72, "RPBE": 0.66, "PBEsol": 0.65}, "initial-state_part_in_r²SCAN_eV": 1.06, "final-state_part_in_r²SCAN_eV": -0.34}], "in_r²SCAN": {"bader_charge_without_and_with_the_hole_e": [1.31, 0.92], "correction_for_the_hole's_images_already_included_eV": 0.0}}], "agreement_of_the_functionals": {"shifts_whose_sign_they_agree_on": 5, "shifts_whose_sign_they_disagree_on": 0, "other_shifts_within_0.1_eV_of_zero_in_one_or_more": 1, "their_mean_span": "0.16 eV, or 6% of the shifts' mean size"}, "clean_face's_top_atoms'_binding_energies_in_r²SCAN_eV": ["Si bonded to 2 Si and 4 Ti, 0.1 Å deep: 99.04", "Ti bonded to 8 Si, 0.1 Å deep: 453.74", "Ti bonded to 10 Si, 2.2 Å deep: 453.35", "Ti bonded to 10 Si, 2.1 Å deep: 453.68", "Si bonded to 2 Si and 5 Ti, 2.2 Å deep: 99.11"], "structure": {"about": "In Å, with z along the outward normal. The atoms with lines are numbered, and the rest of the species and the slab's nearest atoms follow.", "cell_ang": [[12.547, 0.0, 0.0], [-1.763, 12.492, 0.0], [0.0, 0.0, 21.0]], "atoms": ["Ta1 0.00 0.00 0.00", "Cl2 -2.56 0.67 0.24", "Cl3 0.00 0.00 2.40", "Ti4 0.45 2.30 -2.08", "Si5 1.31 -0.15 -2.18", "Ti6 3.97 -0.76 -2.01", "Cl 0.52 2.37 0.30", "Cl -0.52 -2.37 0.30", "Cl 2.56 -0.67 0.24", "Ti -0.44 -2.30 -2.08", "Si 0.90 1.05 -4.27", "Ti 1.79 -1.57 -4.23", "Si -1.31 0.15 -2.18", "Si -0.01 3.66 -4.24", "Si 3.22 1.71 -2.23", "Si 4.86 -3.22 -2.17", "Si 3.57 0.51 -4.28", "Si 4.49 -2.05 -4.26", "Ti -3.96 0.76 -2.00", "Si 5.85 1.20 -2.09", "Si 6.70 -1.20 -2.09", "Si 2.14 4.55 -2.20", "Si -0.43 5.00 -2.12", "Si -2.29 3.05 -2.23", "Si 2.29 -3.05 -2.23", "Si -0.90 -1.05 -4.27", "Ti -1.78 1.57 -4.23", "Ti 2.72 3.13 -4.26", "Ti 6.27 0.00 -4.31", "Si -3.22 -1.72 -2.23"]}, "run_times": ["the ground state of a slab in VASP, in PBEsol and then RPBE and then r²SCAN (102 atoms): 2,228 s on 16 vCPUs (AMD EPYC).", "a core hole of a slab in VASP, in PBEsol and then RPBE and then r²SCAN, 6 runs (102 atoms): 2,645 to 6,578 s each on 16 vCPUs (AMD EPYC, Intel Xeon)."]}